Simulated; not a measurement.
{"formula": "LiAl2(OH)6Cl", "space_group": "P6_3/mcm", "property": "large polarons", "method": {"name": "r²SCAN+rVV10, by Fröhlich's model and Feynman's solution of it, from the band masses, the Born charges and the vibrations at Γ, with the response to a field in r²SCAN", "program": "dft", "known_error": "In our tests on six simple semiconductors and halides, the electrons' coupling lay within 20% of the value that follows from measurements in five (listed by Devreese, arXiv:cond-mat/0004497) and was half of it in CuCl (whose measured phonon we took from memory), and holes, edges of d or f bands and compounds of Pb, Bi or Po weren't tested."}, "notes": ["Masses are in electron masses, at the polar phonons' energy from each band edge, and α is the Fröhlich coupling. The model leaves out short-range forces, which can trap a carrier whatever its α.", "The remaining notes are on the crystal's structure and ground state.", "The gap in r²SCAN+rVV10 is typically 20 to 30% too narrow, by our tests."], "caution": "Some of these results are doubtful; see the notes after them.", "structure": {"cell": {"a": 5.077, "c": 14.2}, "sites": [["Li", "2b", 0, 0, 0], ["Al", "4d", "1/3", "2/3", 0], ["O", "12k", 0.3656, 0, 0.0684], ["H", "12k", 0.3119, 0, 0.1338], ["Cl", "2a", 0, 0, 0.25]], "relaxed_in": "r²SCAN+rVV10", "starting_structure": "a calculated one from the Materials Project"}, "values": {"electron_frohlich_coupling": 3.14, "electron_polaron_binding_meV": 210, "electron_polaron_mass_m_e": 1.1, "hole_frohlich_coupling": 9.55, "hole_polaron_binding_meV": null, "hole_polaron_mass_m_e": null, "mean_longitudinal_polar_phonon_meV": 64}, "ground_state": {"method": "r²SCAN+rVV10", "program": "dft", "energy_above_hull_meV_per_atom": 0, "magnetic_order": "none"}, "notes_on_the_results": {"notes": ["ε∞ is 2.37 and ε₀ is 6.74, and 1/ε∞ − 1/ε₀, as a mean over directions, is 0.270. The longitudinal polar modes that screen most lie between 12 and 123 meV. One mean stands for them only roughly.", "Electrons: the conductivity mass is 0.55, and α uses ⟨√m⟩² = 0.55. Summed over the polar modes, α is 3.14, and with a mean phonon of 64 meV the length √(ħ/2mω) is 10.4 Å. The polaron is bound by 210 meV, and its mass is 1.1.", "Holes: the conductivity mass is 5.6, and α uses ⟨√m⟩² = 4.8. Summed over the polar modes, α is 9.55, and with a mean phonon of 65 meV the length √(ħ/2mω) is 3.5 Å. The polaron is bound by 820 meV, and its mass is 820. With the band's anisotropy, the coupling adds to the polaron's mass, to first order, as α = 13.44 would in a round band. By direction and band, the masses run from about 0.94 to 10 or more, so one mass stands for them only roughly. The polaron's binding and mass count as no value, since so strongly coupled a carrier may well trap itself and hop, which a large polaron's model doesn't describe. Many carriers would lie further from the edge than the band was followed, so the conductivity mass and the polaron's mass are rough.", "Each band within 0.12 eV of an edge is calculated out to 0.4 Å⁻¹ from it, and interpolated smoothly between the calculated directions. The conductivity mass is from the carriers' mean squared speed in those bands, by Boltzmann's weights. Their kT is set to two fifths of the phonons' energy, so that a parabolic band's current would be carried at that energy.", "For the coupling and the range of masses, a band is taken as a parabola in each direction, which understates α and the polaron's mass where it flattens further out. Where it doesn't reach the phonons' energy, the parabola is fitted where it comes nearest to that, and is rough. In the coupling, a split-off band counts by its Boltzmann factor at 300 K, or is left out if it's over 0.04 eV away and flat in some direction. A polaron's mass is the conductivity mass times the factor that Feynman's whole solution gives for the ellipsoid that best fits its band.", "The lowest vibration at Γ, at 35 cm⁻¹, is too near zero to tell whether the crystal would distort."]}, "run_times": {"this_property": ["r²SCAN+rVV10 finite-difference Γ-point phonons with their ground state (32 atoms, 50 k-points): 74 s on 16 vCPUs (AMD EPYC).", "r²SCAN DFPT permittivity and Born charges with their ground state (32 atoms, 50 k-points, further k-points of its own for the field's response): 15 s on 16 vCPUs (AMD EPYC).", "r²SCAN+rVV10 single point with band energies, 2 runs (32 atoms, 50 k-points): 7 s (bands at 42 k-points) and 10 s (bands at 57 k-points) on 16 vCPUs (AMD EPYC).", "r²SCAN+rVV10 single point with band energies (32 atoms, 50 k-points, bands at 1 k-point): 6 s on 4 vCPUs (AMD EPYC).", "Together these used 29 vCPU-minutes."]}}